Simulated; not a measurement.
{"formula": "K4YPu3O12", "space_group": "I4/mmm", "property": "refractive index and optical absorption", "method": {"name": "r²SCAN by independent particles, moved to HSE06's gap, without excitons, local fields, phonons or spin–orbit coupling", "program": "dft", "known_error": "In our test on PbTe, whose gap spin–orbit coupling nearly closes, this method falsely made it a solar cell of 28% efficiency."}, "notes": ["Spin–orbit coupling, which is left out, splits a partly filled f shell, and may change the gap and this spectrum markedly.", "The onsets share the error of HSE06's gap. We have no test on such magnets, and in our tests on four magnetic dioxides of actinides HSE06 missed the measured gap by 0.3 eV on average.", "Coordinates of k are in the reciprocal axes of the conventional cell.", "The remaining notes are on the crystal's structure and ground state.", "A partly filled 5f shell has several states in r²SCAN, and a calculation can end in one that is up to 0.1 eV per atom above the lowest, with another gap and another ranking of the magnetic orders. An order of the 5f electrons can distort a crystal far more here than it really does: in our tests it strained a cubic one by 3.5%.", "r²SCAN puts the filled 5f levels of plutonium too high and the empty ones too low, so the real gap may be much wider than r²SCAN's, as it was by 1.5 to 2 eV in our tests of three dioxides.", "The ground state's two gaps alone don't show whether spin–orbit coupling has inverted the bands.", "With spin–orbit coupling a gap in r²SCAN is usually too narrow, unless the bands are inverted, so it needn't be nearer the real one than the gap without.", "r²SCAN can choose the wrong magnetic order, or give one to a crystal that really has none."], "caution": "Some of these results are doubtful; see the notes after them.", "values": {"refractive_index_at_long_wavelengths": 2.16, "electronic_permittivity": 4.66, "refractive_index_at_589_nm": 2.35, "refractive_index_at_589_nm_by_polarisation": {"across c": 2.36, "along c": 2.32}, "birefringence_at_long_wavelengths": 0.021, "birefringence_at_589_nm": 0.036, "abbe_number": null, "onset_of_direct_absorption_at_1_per_μm_eV": 2.52, "onset_above_band_gap_eV": 0.46, "onset_of_direct_absorption_at_10_per_μm_eV": 2.63, "direct_absorption_at_589_nm_per_μm": 0, "efficiency_of_an_ideal_solar_cell_0.5_μm_thick_by_direct_absorption_percent": 9.5}, "structure": {"cell": {"a": 8.52, "c": 8.523}, "sites": [["K", "8f", 0.25, 0.25, 0.25], ["Y", "2a", 0, 0, 0], ["Pu", "2b", 0, 0, 0.5], ["Pu", "4c", 0, 0.5, 0], ["O", "4d", 0, 0.5, 0.25], ["O", "4e", 0, 0, 0.2639], ["O", "8i", 0.2661, 0, 0], ["O", "8j", 0.2655, 0.5, 0]], "relaxed_in": "r²SCAN", "starting_structure": "a calculated one from the Alexandria database"}, "ground_state": {"method": "r²SCAN", "program": "dft", "energy_above_hull_meV_per_atom": 28, "magnetic_order": "ferrimagnetic", "kind_of_order_is_decided_in_this_method": false}, "notes_on_the_results": {"notes": ["Spin–orbit coupling takes much of r²SCAN's gap, so this spectrum, which lacks it, may be far from the real one.", "Every transition is moved up by 1.96 eV, which makes the least direct gap 2.52 eV, as in HSE06. The band gap in HSE06 is 2.06 eV, and without phonons nothing is absorbed between the two. The calculated cell is nearly 4 copies of a smaller one, whose bands it folds together, so the least direct gap here may be an indirect gap of that smaller cell.", "The transition across r²SCAN's least direct gap, at the zone-boundary point k = (0.5, 0.5, 0) in this cell's folded zone, is weak: its Kane energy 2|p|²/m is 0.10 eV, as a mean over polarisations (0.15 across c and 0.00 along c). No transition at that point up to 3.0 eV higher has a mean Kane energy of 1 eV.", "Some polarisation reaches 1 per μm at 2.52 eV, and at 2.64 eV all of them do, a spread of 0.12 eV. By axis, it is first reached at 2.52 eV across c and 2.64 eV along c.", "Up to 10 eV, the mean ε₂, smoothed by 0.1 eV, has peaks of 3.3 at 3.1 eV, 3.4 at 4.6 eV, 5.4 at 7.4 eV and 3.8 at 8.7 eV.", "The mean index rises by 0.4796 from 656 to 486 nm, for an Abbe number of 2.8, which doesn't count, since the crystal absorbs at or near those wavelengths.", "Sunlight (AM1.5G) offers 13.3 mA/cm² above the band gap of 2.06 eV, of which a film 500 nm thick on a mirror, with no reflection at its front, absorbs 5.9 by direct transitions. With only the radiative loss of a perfect absorber with that gap, a film's efficiency would be 9.5%. That is as uncertain as the absorption near the edge.", "The shift exceeds the gap that it corrects, so the strength of the absorption near the edge is uncertain. Where that absorption is strong, the index is uncertain too, even at long wavelengths. In a magnet one shift for all transitions is crude, and those within an ion's own shell, which colour many such crystals, are missing. With Pu, spin–orbit coupling could lower the edge by anything from almost nothing to about 1.2 eV, and no value from this spectrum is corrected for that. If p, d or f levels of Pu form a band edge, spin–orbit coupling mixes them, which can brighten a weak or forbidden transition, though not one that parity forbids, and can shrink the spread between polarisations. r²SCAN misplaces the f levels of Pu, so the transitions from or to them are unreliable.", "The remaining notes are on the crystal's structure and ground state.", "The crystal's relaxation began in space group Im-3m with 20 atoms in the primitive cell, and didn't keep that symmetry.", "The ground state's moments on plutonium are the spins alone, without the orbital moments that spin–orbit coupling brings. The real moments on plutonium, and their order, may be quite different, or they may vanish.", "The magnetic order is undecided, since the lowest states are too close to rank with confidence."]}, "run_times": {"this_property": ["HSE06 single point with band energies, 2 runs (20 atoms, 3×3×3 k-mesh, bands at 4 k-points, spin-polarised): 92 s to 4.2 min each on 16 vCPUs.", "PBEsol+U single point, 2 runs (20 atoms, 2×2×2 k-mesh, spin-polarised): 15 to 18 s each on 4 vCPUs (Intel Xeon).", "PBEsol+U search for the lowest filling of the orbitals (20 atoms, 2×2×2 k-mesh, spin-polarised, light settings): 1.8 min on 4 vCPUs (Intel Xeon).", "r²SCAN single point with independent-particle optics (20 atoms, 108 k-points, 106 empty bands, k·p interpolation between the k-points, spin-polarised): 23 min on 4 vCPUs (Intel Xeon).", "r²SCAN single point with independent-particle optics (20 atoms, 108 k-points, 1 k-point for the optics, 68 empty bands, spin-polarised): 16 s on 16 vCPUs (AMD EPYC).", "Together these used 3.3 vCPU-hours."]}}